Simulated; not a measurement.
{"formula": "Pd5Zn", "space_group": "R32", "property": "orbital make-up of the electronic states", "method": {"name": "r²SCAN, with Löwdin's projections of the states", "program": "our DFT code", "known_error": "In our tests on 61 crystals, our DFT code and VASP agreed within 0.05 eV on a centre and 1 point on a share nine times in ten, but another choice of orbitals often changes a share by 10 to 60% of itself, and typically moves a centre by 0.1 eV, or by 0.3 for an early metal's d and 0.7 for a metal's p."}, "notes": ["Our DFT code projects the states on free atoms' orbitals, made orthogonal by Löwdin's method, and our own script averages over energy, so counts and shares are approximate.", "A shell's centre is the mean energy of the middle 80% of its filled states, over all its element's atoms, and its marks are the means around their 10% and 90% points. Its count includes its share of the bonds, so a formally empty shell has one too.", "In our tests against measurement (in arXiv:1505.05245 and arXiv:2007.11150), r²SCAN put the d states of Zn and Cd 1.6 to 3.2 eV too high.", "Energies are from the Fermi level, and states are counted down to −12 eV, or −17 for Zn 3d. A shell may have gaps between its marks, so its centre is a mean and needn't be a level. Weight in a distant band can pull a mark far out, and the centre too.", "Densities of states are of both spins, and are converged to about 5%, except beside narrow peaks and in dips. Those at the Fermi level are averaged over about 0.1 eV, so beside a steep edge they take in its tail.", "The rest of the states lies in shells that aren't named, such as most elements' outer s, or in no orbital, as between the atoms. Most metals' empty p shells aren't projected on, so their neighbours' counts and shares take in part of that weight."], "structure": {"cell": {"a": 4.74, "c": 13.605}, "sites": [["Pd", "6c", 0, 0, 0.1667], ["Pd", "9d", 0.3353, 0, 0], ["Zn", "3b", 0, 0, 0.5]], "relaxed_in": "r²SCAN", "starting_structure": "a calculated one from the Alexandria database"}, "values": {"filled_shells": {"Pd 4d": {"electrons_per_atom": 9.4, "centre_eV": -2.43, "lower_mark_eV": -4.5, "upper_mark_eV": -0.4}, "Zn 3d": {"electrons_per_atom": 10.0, "centre_eV": -6.85, "lower_mark_eV": -6.9, "upper_mark_eV": -6.3}}, "states_at_the_fermi_level_per_eV_per_atom": 1.35, "mean_states_per_eV_per_atom_in_ranges_from_the_fermi_level": {"−1.5 to 0 eV": 1.64, "−0.3 to 0 eV": 2.16, "0 to 0.3 eV": 0.6, "0 to 1.5 eV": 0.35}, "shares_at_the_fermi_level_percent": {"Pd 4d": 93, "the rest": 6}, "states_at_the_fermi_level_per_eV_per_atom_of_its_element": {"Pd 4d": 1.52, "Zn 3d": 0.011}}, "ground_state": {"method": "r²SCAN", "program": "our DFT code", "energy_above_hull_meV_per_atom": 36, "magnetic_order": "none"}, "notes_on_the_results": {"notes": ["Within 1.5 eV of the Fermi level the density of states, per eV and atom and averaged over about 0.1 eV, is highest (2.24) at −0.15 eV. It stays above half of that from −0.78 to +0.03 eV. Within 1.5 eV of the Fermi level it is lowest (0.28) at +1.10 eV.", "The remaining notes are on the crystal's structure and ground state.", "Another structure of this formula, one from OQMD in space group Cmmm, lies 32 meV per atom below the crystal."]}, "run_times": {"this_property": ["Our DFT code, r²SCAN single point with density of states, 2 runs (6 atoms, 17×17×17 k-mesh for the density of states, spin-polarised): 1.7 min (9×9×9 k-mesh) and 9.2 min (14×14×14 k-mesh) on 16 vCPUs (Intel Xeon)."]}}